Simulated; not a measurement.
{"series": "CH4*, on the clean faces of conductors", "what_changes": "the face", "about": "These values are gathered from the members' own records, and the series may have further members that aren't given here. A pair of members is compared in the methods that have both. The methods disagree on it if two put it in opposite orders, each by more than any stated margin, and it's otherwise too close to tell if one is within that margin. Signs are counted likewise. A percentage is null where the mean size is within the margin. Agreement between methods doesn't show that they're right.", "quantities": [{"quantity": "the energy of CH4(g) → CH4*, in eV", "methods_and_checks": ["Plane-wave PAW DFT. rev-vdW-DF2 made the structures and vibrations, from starts that learned potentials proposed, and r²SCAN+rVV10, optB88-vdW and RPBE are single points on those structures. optB88-vdW is close kin to rev-vdW-DF2, so their agreement shows little, and RPBE has no dispersion, so it binds large fragments too weakly. A star marks what is adsorbed. Each fragment is alone in its cell on a clean face, where a film that grows is crowded and rough. Energies are electronic, with no zero-point energy unless they say so. Against 9 binding energies of H, O and small molecules on Ru, Rh and Ir, derived from measurements, the mean absolute error was 0.33 eV (29% of the mean size) in rev-vdW-DF2, 0.49 (43%) in r²SCAN+rVV10, 0.33 (29%) in optB88-vdW and 0.29 (25%) in RPBE. In rev-vdW-DF2, all of them were too strong. RPBE's error is mostly that of NH₃ and two alkanes, which it binds too weakly or not at all. In rev-vdW-DF2, 7 differences between them of over 0.2 eV (0.61 on average) were 25% off, and 100% had the right sign. So rev-vdW-DF2 missed our pass mark (0.2 eV and 25%, with differences under 50% off and 85% right in sign). Trends between faces are barely tested. No measured case had a halogen, a precursor or a large ligand, or was on Mo or a compound."], "members": [{"member": "Al₃Sc(111)", "rev-vdW-DF2": -0.19, "r²SCAN+rVV10": -0.2, "optB88-vdW": -0.21, "RPBE": 0.1}, {"member": "Al₃Ta(110)", "rev-vdW-DF2": -0.13, "r²SCAN+rVV10": -0.14, "optB88-vdW": -0.17, "RPBE": 0.05}, {"member": "Al₃Ti(110)", "rev-vdW-DF2": -0.13, "r²SCAN+rVV10": -0.13, "optB88-vdW": -0.16, "RPBE": 0.05}, {"member": "C49-TiSi₂(021)", "rev-vdW-DF2": -0.13, "r²SCAN+rVV10": -0.12, "optB88-vdW": -0.16, "RPBE": 0.05}, {"member": "C54-TiSi₂(111)", "rev-vdW-DF2": -0.13, "r²SCAN+rVV10": -0.13, "optB88-vdW": -0.17, "RPBE": 0.06}, {"member": "C54-TiSi₂(131)", "rev-vdW-DF2": -0.44, "r²SCAN+rVV10": -0.51, "optB88-vdW": -0.46, "RPBE": -0.04}, {"member": "Co(0001)", "rev-vdW-DF2": -0.13, "r²SCAN+rVV10": -0.16, "optB88-vdW": -0.17, "RPBE": 0.06}, {"member": "CoAl(110)", "rev-vdW-DF2": -0.12, "r²SCAN+rVV10": -0.13, "optB88-vdW": -0.15, "RPBE": 0.05}, {"member": "CoSi(100)", "rev-vdW-DF2": -0.22, "r²SCAN+rVV10": -0.3, "optB88-vdW": -0.24, "RPBE": 0.13}, {"member": "CoSi₂(110)", "rev-vdW-DF2": -0.14, "r²SCAN+rVV10": -0.18, "optB88-vdW": -0.18, "RPBE": 0.07}, {"member": "CoSi₂(111)", "rev-vdW-DF2": -0.12, "r²SCAN+rVV10": -0.12, "optB88-vdW": -0.16, "RPBE": 0.05}, {"member": "CsCl-type RuSi(110)", "rev-vdW-DF2": -0.13, "r²SCAN+rVV10": -0.15, "optB88-vdW": -0.16, "RPBE": 0.08}, {"member": "Cu(111)", "rev-vdW-DF2": -0.12, "r²SCAN+rVV10": -0.16, "optB88-vdW": -0.16, "RPBE": 0.09}, {"member": "D0₂₃-ZrAl₃(110)", "rev-vdW-DF2": -0.13, "r²SCAN+rVV10": -0.13, "optB88-vdW": -0.16, "RPBE": 0.04}, {"member": "HfN(100)", "rev-vdW-DF2": -0.21, "r²SCAN+rVV10": -0.29, "optB88-vdW": -0.25, "RPBE": 0.14}, {"member": "HfSi(210)", "rev-vdW-DF2": -0.3, "r²SCAN+rVV10": -0.36, "optB88-vdW": -0.32, "RPBE": 0.07}, {"member": "Ir(100)", "rev-vdW-DF2": -0.14, "r²SCAN+rVV10": -0.2, "optB88-vdW": -0.18, "RPBE": 0.11}, {"member": "Ir(111)", "rev-vdW-DF2": -0.14, "r²SCAN+rVV10": -0.19, "optB88-vdW": -0.18, "RPBE": 0.09}, {"member": "Ir(211)", "rev-vdW-DF2": -0.22, "r²SCAN+rVV10": -0.36, "optB88-vdW": -0.22, "RPBE": 0.17}, {"member": "IrAl(110)", "rev-vdW-DF2": -0.12, "r²SCAN+rVV10": -0.14, "optB88-vdW": -0.16, "RPBE": 0.05}, {"member": "IrSi(011)", "rev-vdW-DF2": -0.15, "r²SCAN+rVV10": -0.19, "optB88-vdW": -0.19, "RPBE": 0.09}, {"member": "MnP-type RhSi(011)", "rev-vdW-DF2": -0.15, "r²SCAN+rVV10": -0.18, "optB88-vdW": -0.2, "RPBE": 0.09}, {"member": "Mo(110)", "rev-vdW-DF2": -0.12, "r²SCAN+rVV10": -0.16, "optB88-vdW": -0.16, "RPBE": 0.08}, {"member": "Mo(111)", "rev-vdW-DF2": -0.18, "r²SCAN+rVV10": -0.27, "optB88-vdW": -0.2, "RPBE": 0.12}, {"member": "Mo(321)", "rev-vdW-DF2": -0.23, "r²SCAN+rVV10": -0.34, "optB88-vdW": -0.25, "RPBE": 0.11}, {"member": "Mo₃Si(110)", "rev-vdW-DF2": -0.14, "r²SCAN+rVV10": -0.16, "optB88-vdW": -0.18, "RPBE": 0.09}, {"member": "Mo₅Si₃(110)", "rev-vdW-DF2": -0.15, "r²SCAN+rVV10": -0.16, "optB88-vdW": -0.19, "RPBE": 0.06}, {"member": "NbSi₂(10-12)", "rev-vdW-DF2": -0.14, "r²SCAN+rVV10": -0.14, "optB88-vdW": -0.18, "RPBE": 0.06}, {"member": "Ni(111)", "rev-vdW-DF2": -0.13, "r²SCAN+rVV10": -0.16, "optB88-vdW": -0.17, "RPBE": 0.08}, {"member": "NiAl(100)", "rev-vdW-DF2": -0.1, "r²SCAN+rVV10": -0.11, "optB88-vdW": -0.13, "RPBE": 0.04}, {"member": "NiAl(110)", "rev-vdW-DF2": -0.11, "r²SCAN+rVV10": -0.12, "optB88-vdW": -0.15, "RPBE": 0.05}, {"member": "NiSi(010)", "rev-vdW-DF2": -0.12, "r²SCAN+rVV10": -0.15, "optB88-vdW": -0.16, "RPBE": 0.08}, {"member": "NiSi(111)", "rev-vdW-DF2": -0.16, "r²SCAN+rVV10": -0.16, "optB88-vdW": -0.2, "RPBE": 0.07}, {"member": "NiSi₂(111)", "rev-vdW-DF2": -0.12, "r²SCAN+rVV10": -0.12, "optB88-vdW": -0.16, "RPBE": 0.05}, {"member": "Ni₂Al₃(10-11)", "rev-vdW-DF2": -0.13, "r²SCAN+rVV10": -0.14, "optB88-vdW": -0.16, "RPBE": 0.05}, {"member": "Pt(111)", "rev-vdW-DF2": -0.15, "r²SCAN+rVV10": -0.21, "optB88-vdW": -0.19, "RPBE": 0.11}, {"member": "PtSi(011)", "rev-vdW-DF2": -0.14, "r²SCAN+rVV10": -0.15, "optB88-vdW": -0.19, "RPBE": 0.07}, {"member": "Rh(100)", "rev-vdW-DF2": -0.15, "r²SCAN+rVV10": -0.22, "optB88-vdW": -0.2, "RPBE": 0.13}, {"member": "Rh(111)", "rev-vdW-DF2": -0.14, "r²SCAN+rVV10": -0.21, "optB88-vdW": -0.19, "RPBE": 0.11}, {"member": "Rh(211)", "rev-vdW-DF2": -0.24, "r²SCAN+rVV10": -0.36, "optB88-vdW": -0.25, "RPBE": 0.14}, {"member": "RhAl(110)", "rev-vdW-DF2": -0.12, "r²SCAN+rVV10": -0.15, "optB88-vdW": -0.16, "RPBE": 0.07}, {"member": "Ru(0001)", "rev-vdW-DF2": -0.13, "r²SCAN+rVV10": -0.18, "optB88-vdW": -0.16, "RPBE": 0.11}, {"member": "Ru(10-11)", "rev-vdW-DF2": -0.18, "r²SCAN+rVV10": -0.27, "optB88-vdW": -0.21, "RPBE": 0.17}, {"member": "Ru(10-15)", "rev-vdW-DF2": -0.3, "r²SCAN+rVV10": -0.43, "optB88-vdW": -0.31, "RPBE": 0.09}, {"member": "RuAl(100)", "rev-vdW-DF2": -0.12, "r²SCAN+rVV10": -0.13, "optB88-vdW": -0.15, "RPBE": 0.04}, {"member": "RuAl(110)", "rev-vdW-DF2": -0.2, "r²SCAN+rVV10": -0.25, "optB88-vdW": -0.22, "RPBE": 0.13}, {"member": "ScSi(010)", "rev-vdW-DF2": -0.26, "r²SCAN+rVV10": -0.29, "optB88-vdW": -0.29, "RPBE": 0.05}, {"member": "TiSi(210)", "rev-vdW-DF2": -0.25, "r²SCAN+rVV10": -0.29, "optB88-vdW": -0.27, "RPBE": 0.12}, {"member": "Ti₅Si₃(0001)", "note": "It has no spin in r²SCAN+rVV10, which would make the slab a stronger magnet. Its energy includes rev-vdW-DF2's change with spin less the clean slab's, of -0.01 eV. It had the program's warning on its electronic state: unconfirmed state.", "rev-vdW-DF2": -0.24, "r²SCAN+rVV10": -0.28, "optB88-vdW": -0.24, "RPBE": 0.12}, {"member": "W(110)", "rev-vdW-DF2": -0.12, "r²SCAN+rVV10": -0.15, "optB88-vdW": -0.15, "RPBE": 0.07}, {"member": "ZrSi₂(021)", "rev-vdW-DF2": -0.12, "r²SCAN+rVV10": -0.13, "optB88-vdW": -0.16, "RPBE": 0.05}, {"member": "hexagonal MoSi₂(10-11)", "rev-vdW-DF2": -0.16, "r²SCAN+rVV10": -0.16, "optB88-vdW": -0.19, "RPBE": 0.06}, {"member": "tetragonal MoSi₂(110)", "rev-vdW-DF2": -0.24, "r²SCAN+rVV10": -0.28, "optB88-vdW": -0.25, "RPBE": 0.14}, {"member": "tetragonal MoSi₂(112)", "rev-vdW-DF2": -0.14, "r²SCAN+rVV10": -0.14, "optB88-vdW": -0.18, "RPBE": 0.07}, {"member": "tetragonal WSi₂(112)", "rev-vdW-DF2": -0.14, "r²SCAN+rVV10": -0.15, "optB88-vdW": -0.18, "RPBE": 0.07}, {"member": "β-Mo₂N(001)", "rev-vdW-DF2": -0.21, "r²SCAN+rVV10": -0.29, "optB88-vdW": -0.24, "RPBE": 0.19}, {"member": "γ-TiAl(110)", "rev-vdW-DF2": -0.11, "r²SCAN+rVV10": -0.11, "optB88-vdW": -0.14, "RPBE": 0.04}, {"member": "δ-Ni₂Si(100)", "rev-vdW-DF2": -0.25, "r²SCAN+rVV10": -0.36, "optB88-vdW": -0.26, "RPBE": 0.08}, {"member": "ε-TaN(10-11)", "rev-vdW-DF2": -0.44, "r²SCAN+rVV10": -0.54, "optB88-vdW": -0.46, "RPBE": -0.02}, {"member": "η₂-CuAl(001)", "rev-vdW-DF2": -0.13, "r²SCAN+rVV10": -0.14, "optB88-vdW": -0.17, "RPBE": 0.05}, {"member": "θ-CuAl₂(001)", "rev-vdW-DF2": -0.12, "r²SCAN+rVV10": -0.12, "optB88-vdW": -0.15, "RPBE": 0.05}, {"member": "θ-CuAl₂(101)", "rev-vdW-DF2": -0.12, "r²SCAN+rVV10": -0.12, "optB88-vdW": -0.15, "RPBE": 0.05}], "agreement": {"margin": 0.05, "all methods but RPBE": {"on_each_member's_sign": {"agree": 62, "disagree": 0}, "on_each_pair's_order": {"agree": 681, "disagree": 1, "too_close_to_tell": 1209}}, "all methods": {"on_each_member's_sign": {"agree": 0, "disagree": 42, "too_close_to_tell": 20}, "on_each_pair's_order": {"agree": 135, "disagree": 463, "too_close_to_tell": 1293}}, "r²SCAN+rVV10 against rev-vdW-DF2": {"on_each_member's_sign": {"agree": 62, "disagree": 0}, "on_each_pair's_order": {"agree": 787, "disagree": 0, "too_close_to_tell": 1104}, "mean_difference": -0.0376, "mean_absolute_difference_as_percent_of_the_mean_size": 22.5, "mean_absolute_difference_in_changes_between_members_as_percent_of_their_mean_size": 61.9}, "optB88-vdW against rev-vdW-DF2": {"on_each_member's_sign": {"agree": 62, "disagree": 0}, "on_each_pair's_order": {"agree": 692, "disagree": 0, "too_close_to_tell": 1199}, "mean_difference": -0.0318, "mean_absolute_difference_as_percent_of_the_mean_size": 18.9, "mean_absolute_difference_in_changes_between_members_as_percent_of_their_mean_size": 18.7}, "RPBE against rev-vdW-DF2": {"on_each_member's_sign": {"agree": 0, "disagree": 42, "too_close_to_tell": 20}, "on_each_pair's_order": {"agree": 141, "disagree": 327, "too_close_to_tell": 1423}, "mean_difference": 0.248, "mean_absolute_difference_as_percent_of_the_mean_size": 147.4, "mean_absolute_difference_in_changes_between_members_as_percent_of_their_mean_size": 135.1}}}]}